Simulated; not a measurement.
{"material": "amorphous Ge₃₄As₁₅Se₅₁", "nominal_atomic_percent": {"As": 15.0, "Ge": 34.0, "Se": 51.0}, "how_its_cells_were_made": "A learned potential (a NEP) cooled 6 melts of about 100 atoms (starting temperature 1200 K) at 0.7 K/ps, under 0.3 GPa, and another, PET-MAD, annealed them. VASP, in r²SCAN+rVV10 without spin, then relaxed each glass's atoms and volume at 0 K. The melts were cooled under a load, which was chosen to bring six trial glasses near their measured densities. So fast a quench leaves more disorder than a real glass has, and the composition may really crystallise or unmix.", "cell": "Number 6 of 6. One cell's values scatter about the glass's.", "atoms_in_the_cell": {"As": 16, "Ge": 35, "Se": 53}, "structure": {"method": "A learned potential's quench, last relaxed in r²SCAN+rVV10 by our DFT code.", "cubic_cell_side_angstrom": 14.198, "positions_angstrom": {"As": [[9.94, 2.08, 1.85], [7.49, 2.47, 1.85], [6.39, 0.37, 1.03], [8.55, 5.22, 10.97], [13.37, 7.05, 7.59], [2.42, 2.31, 6.64], [10.81, 4.31, 11.27], [4.58, 0.6, 3.77], [10.13, 2.07, 12.11], [8.54, 3.99, 8.9], [6.56, 8.51, 8.65], [2.37, 10.1, 1.57], [3.33, 12.6, 6.8], [2.84, 10.79, 3.94], [10.95, 6.77, 8.0], [13.58, 13.27, 8.44]], "Ge": [[3.07, 12.36, 13.01], [13.37, 10.79, 8.09], [2.63, 6.64, 13.87], [0.75, 3.45, 3.31], [6.81, 10.97, 13.96], [8.45, 8.6, 1.28], [13.75, 8.42, 0.38], [10.39, 8.53, 6.38], [0.71, 4.21, 8.83], [13.3, 5.1, 5.95], [6.64, 1.97, 4.08], [1.1, 12.36, 9.99], [10.9, 2.68, 4.12], [5.08, 5.54, 2.12], [11.71, 13.52, 10.08], [6.27, 3.75, 5.88], [3.59, 6.32, 9.8], [6.54, 13.81, 11.61], [2.49, 2.69, 12.03], [10.25, 13.77, 1.99], [4.74, 11.25, 10.03], [12.14, 13.71, 5.7], [1.9, 3.5, 1.08], [5.09, 9.63, 3.86], [11.23, 10.17, 9.19], [6.85, 8.63, 6.18], [8.36, 0.52, 5.1], [5.07, 0.02, 6.12], [9.05, 1.86, 9.9], [2.97, 2.48, 4.22], [11.32, 6.57, 0.45], [13.09, 1.55, 1.33], [13.73, 10.28, 5.67], [8.66, 11.91, 1.31], [5.32, 4.58, 12.82]], "Se": [[8.64, 7.46, 5.17], [9.92, 14.17, 8.7], [1.71, 14.15, 6.12], [1.0, 10.05, 9.46], [7.0, 11.74, 10.42], [3.42, 13.21, 9.25], [11.65, 8.62, 13.49], [1.25, 8.29, 12.9], [9.22, 6.37, 1.61], [13.37, 3.16, 7.31], [12.37, 13.41, 1.06], [4.98, 7.6, 5.09], [4.44, 3.44, 0.62], [1.64, 9.16, 5.24], [14.2, 10.38, 1.62], [6.62, 10.82, 5.21], [0.88, 12.92, 12.28], [6.01, 9.12, 1.6], [3.17, 12.35, 1.15], [4.85, 6.9, 13.05], [1.07, 5.43, 4.68], [11.03, 11.48, 11.14], [12.95, 1.39, 4.2], [4.73, 2.1, 7.33], [2.65, 5.15, 7.8], [4.3, 0.06, 12.3], [8.02, 14.14, 13.46], [4.29, 3.96, 10.77], [5.77, 6.28, 8.52], [1.0, 2.29, 10.16], [7.59, 4.09, 12.99], [1.28, 4.73, 13.23], [4.42, 9.61, 8.37], [10.77, 8.01, 10.02], [11.72, 4.54, 13.57], [9.71, 10.61, 7.35], [6.72, 1.45, 10.2], [9.71, 10.11, 2.54], [6.86, 12.85, 2.68], [3.71, 10.34, 11.95], [1.24, 1.22, 0.62], [10.02, 13.05, 4.38], [8.09, 9.01, 13.18], [13.58, 12.2, 4.35], [2.81, 6.66, 2.01], [12.2, 8.62, 4.82], [11.47, 5.0, 4.35], [9.7, 2.26, 6.1], [13.8, 6.06, 9.78], [7.24, 13.7, 6.94], [4.35, 4.48, 4.38], [13.28, 6.61, 1.83], [12.23, 0.96, 11.68]]}}, "density": {"method": "The volume that VASP's r²SCAN+rVV10 gave after the learned potential's quench.", "known_error": "It was about 4% under the measured density in 32 chalcogenide glasses and films.", "g_per_cm3": 4.6}, "thermal_conductivity": {"method": "Calculated by the harmonic theory of Allen and Feldman, in r²SCAN+rVV10 without spin, by our plane-wave PAW DFT code. That relaxed the cell's atoms again at its volume, to 0.003 eV/Å, and found its force constants by perturbation theory, at 300 eV and Γ. They were interpolated to 4×4×4 wavevectors, with the long-ranged forces of the Born charges. A mode's diffusivity sums its couplings to the others by the heat flux, and we gave that sum's delta function a Gaussian's standard deviation of 0.41 meV, which is four spacings of the lower half of the modes. The modes have Bose–Einstein statistics, and the structure is frozen at every temperature. Anharmonicity, the long free paths of sound waves, any electrons' heat and a film's interfaces are left out.", "known_error": "It usually reads low, and it failed its check on changes. For about 35 chalcogenide glasses and films at room temperature, it gave a median of about 0.75 of the measured value, and 0.6 to 1.15 for eight in ten. Most bulk selenides read about 0.7, as did Ge₂Sb₂Te₅, the best-measured film, while one laboratory's films and two Te-rich glasses mostly read high. It followed the changes among bulk Ge–Ga–Se glasses, but among like tellurides it did worse than assuming none. Other temperatures are unchecked, and many such glasses soften or crystallise below 600 K.", "at_300_k_w_per_m_k": 0.178, "along_x_y_and_z_at_300_k_w_per_m_k": [0.211, 0.153, 0.168], "by_temperature_w_per_m_k": {"100 K": 0.157, "150 K": 0.168, "200 K": 0.173, "250 K": 0.176, "300 K": 0.178, "400 K": 0.179, "500 K": 0.18, "600 K": 0.18}}, "dielectric_response": {"method": "Perturbation theory in r²SCAN+rVV10 by our DFT code, on one shifted k-point, with the ions' part from the harmonic modes at Γ. One soft mode can dominate that part in a cell.", "known_error": "These weren't checked against measurements, and defect levels in a quenched cell's gap can inflate them. In 99 chalcogenide cells the electronic constant was a median 6% above that of a method in VASP, and the static one 9%.", "electronic_dielectric_constant": 9.03, "static_dielectric_constant": 12.7, "mean_born_charges_e": {"As": 0.43, "Ge": 2.1, "Se": -1.52}}, "run_times": ["r²SCAN+rVV10 relaxation, perturbation theory with a field and Allen–Feldman sums in our DFT code (104 atoms): 961 s on 16 vCPUs (AMD EPYC)."]}